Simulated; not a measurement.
{"formula": "C4H9CuNO3", "space_group": "P2_1/c", "property": "band gap", "method": {"name": "HSE06, without phonons or spin–orbit coupling", "program": "dft", "known_error": "In our tests on nine magnetic oxides of copper, HSE06's gap was always wider than the measured one, by 1.4 eV on average."}, "notes": ["HSE06's band edges were sought on its k-mesh, at points where the ground state's bands lie at or near their edges, and where its own levels pointed to a narrower gap. So a place that symmetry doesn't fix is usually taken from those bands, and is only rough.", "Excitations within a partly filled d shell can absorb light far below this gap.", "Coordinates of k are in the reciprocal axes of the conventional cell.", "The remaining notes are on the crystal's structure and ground state.", "r²SCAN binds monovalent Cu in oxides too weakly against divalent Cu and the metal, by about 0.1 eV for each Cu atom in our test against measurement. So it makes Cu₂O unstable against CuO and Cu, though the real one is stable.", "r²SCAN+rVV10 can choose the wrong magnetic order, or give one to a crystal that really has none."], "values": {"band_gap_eV": 4.12, "gap_type": "indirect, but nearly direct", "valence_top_at": "Γ", "conduction_bottom_at": "near k = (0.33, 0, −0.44)", "least_direct_gap_eV": 4.14, "least_direct_gap_at": "zone-boundary point k = (0.5, 0, 0)", "sizes_of_the_largest_moments_within_atomic_spheres_μB": {"Cu": 0.72}}, "structure": {"cell": {"a": 8.288, "b": 8.62, "c": 8.318, "beta": 99.54}, "sites": [["N", "4e", 0.1843, 0.1136, 0.3506], ["H", "4e", 0.1589, 0.2288, 0.3616], ["H", "4e", 0.1648, 0.0644, 0.4581], ["H", "4e", 0.26, 0.6954, 0.0579], ["H", "4e", 0.3411, 0.2291, 0.6495], ["H", "4e", 0.3445, 0.5696, 0.5468], ["H", "4e", 0.3507, 0.0872, 0.9114], ["H", "4e", 0.3812, 0.5333, 0.8386], ["H", "4e", 0.438, 0.149, 0.4283], ["H", "4e", 0.4818, 0.6543, 0.3339], ["Cu", "4e", 0.0151, 0.027, 0.1787], ["C", "4e", 0.1877, 0.6714, 0.1558], ["C", "4e", 0.3061, 0.0518, 0.0233], ["C", "4e", 0.3557, 0.0911, 0.3297], ["C", "4e", 0.3861, 0.1513, 0.1659], ["O", "4e", 0.1348, 0.0651, -0.001], ["O", "4e", 0.1427, 0.5302, 0.1651], ["O", "4e", 0.1551, 0.722, 0.745]], "relaxed_in": "r²SCAN+rVV10", "starting_structure": "a measured one from the Crystallography Open Database"}, "ground_state": {"method": "r²SCAN+rVV10", "program": "dft", "energy_above_hull_meV_per_atom": 170, "band_gap_eV": 1.83, "magnetic_order": "antiferromagnetic"}, "run_times": {"this_property": ["HSE06 single point with band energies (72 atoms, 16 k-points, bands at 5 k-points, spin-polarised): 94 s on 32 vCPUs (AMD EPYC)."]}}